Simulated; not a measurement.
{"formula": "Bi2CuO3(SO4)", "space_group": "C2/c", "property": "effective masses", "method": {"name": "r²SCAN without spin–orbit coupling or phonons, as the bare bands' conductivity masses, averaged over each edge's carriers at 300 K", "program": "The DFT code and BoltzTraP2 26.3.1"}, "notes": ["A carrier's mass is the harmonic mean over directions.", "The distance to the next band is the least at one k-point, among the states within 0.1 eV of the edge.", "The masses are averaged over magnetic domains.", "Spin–orbit coupling on its heavy atoms can change the masses markedly.", "The moments are held in their order, which a real crystal may have lost at 300 K. Another order, even of nearly the same energy, can halve or double a heavy mass.", "Values are capped at 50 mₑ. A heavier mass is only rough, and the interpolation's noise can make it far too light.", "The remaining notes are on the crystal's structure and ground state.", "r²SCAN binds monovalent Cu in oxides too weakly against divalent Cu and the metal, by about 0.1 eV for each Cu atom in our test against measurement. So it makes Cu₂O unstable against CuO and Cu, though the real one is stable.", "r²SCAN can choose the wrong magnetic order, or give one to a crystal that really has none."], "caution": "Some of these results are doubtful; see the notes after them.", "structure": {"cell": {"a": 20.158, "b": 5.387, "c": 14.249, "beta": 129.02}, "sites": [["Bi", "8f", 0.0857, 0.0423, 0.2384], ["Bi", "8f", 0.2284, 0.0008, 0.0696], ["Cu", "8f", 0.084, 0.459, 0.854], ["S", "8f", 0.1367, 0.4487, 0.6066], ["O", "4e", 0, 0.2859, 0.25], ["O", "4e", 0, 0.8, 0.25], ["O", "8f", 0.0956, 0.2101, 0.5457], ["O", "8f", 0.0994, 0.3448, 0.0186], ["O", "8f", 0.125, 0.4988, 0.6985], ["O", "8f", 0.1672, 0.2773, 0.408], ["O", "8f", 0.1705, 0.2102, 0.8976], ["O", "8f", 0.2301, 0.43, 0.6693]], "relaxed_in": "r²SCAN", "starting_structure": "a calculated one from the Open Quantum Materials Database"}, "values": {"electron_mass_mₑ": 4.6, "electron_masses_by_direction_mₑ": {"along b": 1.5, "at 2° from the normal to the bc plane": "over 50", "at 2° from c": "over 50"}, "electron_density_of_states_mass_mₑ": 10, "effective_density_of_conduction_states_at_300_K_per_cm3": 8.5e+20, "distance_to_the_next_conduction_band_of_its_spin_eV": 0.0, "hole_mass_mₑ": 47, "hole_masses_by_direction_mₑ": {"at 6° from the normal to the bc plane": 25, "along b": "over 50", "at 6° from c": "over 50"}, "hole_density_of_states_mass_mₑ": 18, "effective_density_of_valence_states_at_300_K_per_cm3": 1.9e+21, "distance_to_the_next_valence_band_of_its_spin_eV": 0.0}, "ground_state": {"method": "r²SCAN", "program": "dft", "energy_above_hull_meV_per_atom": 2, "magnetic_order": "antiferromagnetic"}, "notes_on_the_results": {"notes": ["Electrons: 1.54 mₑ along b, 170 at 2° from the normal to the bc plane and 460 at 2° from c, with a harmonic mean of 4.58. Their density-of-states mass, with all bands and valleys, is 10.5 mₑ. At the edge's own wavevector, the next band of its spin lies 0.01 eV higher. Among the states within 0.1 eV of the edge, that vertical distance falls to zero.", "Holes: 25.4 mₑ at 6° from the normal to the bc plane, 56 along b and 150 at 6° from c, with a harmonic mean of 47.0. Their density-of-states mass, with all bands and valleys, is 18.1 mₑ. At the edge's own wavevector, the next band of its spin lies 0.03 eV lower. Among the states within 0.1 eV of the edge, that vertical distance falls to zero.", "The gap of these bands, 1.69 eV, is well under HSE06's, 3.92, but HSE06 can overstate the gaps of such compounds, so either may be the nearer.", "The magnetic cell is twice as large as the crystal's primitive cell. That folds the bands, so the next band can be the same one, brought from another wavevector.", "A check of the slopes at some points suggests that the interpolation makes the holes about 10% too heavy.", "The remaining notes are on the crystal's structure and ground state.", "Without a U, the gap in r²SCAN of a compound with moments on an open d shell can be several times too narrow."], "on_the_method": {"known_error": "We have no test on magnets or on bands as narrow as its electrons' and holes', whose masses depend strongly on the functional, and whose real carriers often hop as small polarons."}}, "run_times": {"this_property": ["r²SCAN single point with band energies, 10 runs (88 atoms, 36 k-points, spin-polarised): from 2.9 min (bands at 2 k-points) to 9.2 min (bands at 104 k-points) on 16 vCPUs (AMD EPYC), summing to 67 min.", "BoltzTraP2, band interpolation and Boltzmann transport (88 atoms, 28 bands, 166 irreducible k-points): 8 s on 4 vCPUs (Intel Xeon).", "Together these used 18 vCPU-hours."]}}